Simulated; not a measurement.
{"formula": "Cu3Ir4O12", "space_group": "Im-3", "property": "electric field gradients and quadrupole couplings", "method": {"name": "r²SCAN+U (U = 3 eV on Cu)", "program": "dft", "known_error": "These runs use the DFT code's usual PAW data, as the ground state did."}, "notes": ["The gradients are for atoms at rest. Vzz is the tensor's principal value of largest size. A coupling is the size of eQVzz/h, for the isotope's tabulated quadrupole moment Q (Stone, IAEA, INDC(NDS)-0833, 2021).", "Spin–orbit coupling is left out, which can move the gradients at and beside Ir. In our tests it moved some heavy elements' by next to nothing, and Bi's in Bi₂Se₃ by over half.", "The gradients are those of the magnetic state, whose order, uneven filling of the orbitals or slight distortion can give a site a gradient or an asymmetry that the structure's symmetry forbids. Where it makes a site's atoms differ, the largest is given. An NQR line leaves out the hyperfine field of that order, which would split it.", "The gradient at Ir depends on how its open d shell is filled, which spin–orbit coupling, left out here, can change. In our tests on four salts of Fe with nearly degenerate d orbitals, the splittings were mostly 1.6 to 3 times too large.", "The remaining notes are on the crystal's structure and ground state.", "The magnetic orders were compared without spin–orbit coupling, which is strong on Ir, and can change which is lowest.", "r²SCAN+U can choose the wrong magnetic order, or give one to a crystal that really has none."], "caution": "Some of these results are doubtful; see the notes after them.", "structure": {"cell": {"a": 7.408}, "sites": [["Cu", "6b", 0, 0.5, 0.5], ["Ir", "8c", 0.25, 0.25, 0.25], ["O", "24g", 0, 0.1822, 0.3135]], "relaxed_in": "r²SCAN+U (U = 3 eV on Cu)", "starting_structure": "a calculated one from the Alexandria database"}, "values": {"sites": {"Cu": {"Vzz_1e21_V_per_m2": -6.4, "asymmetry": 0.0, "isotope": "63Cu", "quadrupole_coupling_size_MHz": 34.0, "highest_NQR_line_MHz": 17.0}, "Ir": {"Vzz_1e21_V_per_m2": 11.5, "asymmetry": 0.0, "Vzz_axis": "along ⟨111⟩", "isotope": "191Ir", "quadrupole_coupling_size_MHz": 228, "highest_NQR_line_MHz": 114}, "O": {"Vzz_1e21_V_per_m2": 8.92, "asymmetry": 0.69, "isotope": "17O", "quadrupole_coupling_size_MHz": 5.52, "highest_NQR_line_MHz": 1.54}}}, "ground_state": {"method": "r²SCAN+U", "program": "dft", "energy_above_hull_meV_per_atom": 62, "magnetic_order": "ferromagnetic", "kind_of_order_is_decided_in_this_method": false}, "notes_on_the_results": {"notes": ["At Ir, a coarser mesh of k-points changes the gradient by 6%.", "Among the atoms of Ir, Vzz lies along 4 different directions.", "By Löwdin's projections in the DFT code, Ir's d orbitals hold 6.90 electrons, and dxy + dx²−y² − (dxz + dyz)/2 − dz² is +0.11, with z along the axis of Vzz. These counts move charge from anions to cations, so they compare only between sites with like neighbours, and to about 0.03 electron. A positive imbalance makes Vzz more positive, but uneven p orbitals, which aren't counted, often outweigh it.", "The gradient at Ir is less sure than the known error says.", "At Cu and O, a coarser mesh of k-points may change the gradient by up to a quarter, or by 0.04 × 10²¹ V/m² where it is small.", "The remaining notes are on the crystal's structure and ground state.", "The magnetic order is undecided, since the lowest states are too close to rank with confidence.", "The electrons with a U may settle in several states, and this is the lowest that a search found in this cell.", "The crystal comes out as a metal with its U, which suits insulators: a U favours moments, and an order of charges or orbitals that would open a gap can be missed."]}, "run_times": {"this_property": ["r²SCAN+U single point with electric field gradients (19 atoms, 864 k-points, spin-polarised): 2.2 min on 4 vCPUs (Intel Xeon).", "r²SCAN+U single point with electric field gradients on a coarser k-mesh as a check (19 atoms, 8×8×8 k-mesh, spin-polarised): 62 s on 4 vCPUs (Intel Xeon).", "r²SCAN+U single point (19 atoms, 8×8×8 k-mesh, spin-polarised): 48 s on 16 vCPUs (AMD EPYC).", "Together these used 26 vCPU-minutes."]}}